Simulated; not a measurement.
{"formula": "Ga4SiSe7", "space_group": "Pc", "property": "spin–orbit splittings at the band edges", "method": {"name": "r²SCAN with spin–orbit coupling", "program": "dft", "known_error": "In our tests on 11 semiconductors with no atom heavier than tellurium, r²SCAN's split-off energies were typically 5% under the measured ones (in Carrier and Wei, arXiv:cond-mat/0403409), while its gaps are usually too narrow, and its spin splittings have had only one test against measurement (Sakano et al., arXiv:1205.3005)."}, "notes": ["The bands, and so the gap, were made self-consistent with spin–orbit coupling, with no atom moved.", "Coordinates of k are in the reciprocal axes of the conventional cell.", "The remaining notes are on the crystal's structure and ground state.", "The gap in r²SCAN+rVV10 is typically 20 to 30% too narrow, by our tests."], "caution": "The crystal's structure or ground state is in some doubt; see the notes after the results.", "values": {"r²SCAN_gap_without_the_coupling_eV": 1.85, "r²SCAN_gap_with_the_coupling_eV": 1.84, "valence_top_at": "near k = (0.42, 0, −0.08)", "conduction_bottom_at": "Γ", "valence_spin_splitting_meV": 2, "conduction_spin_splitting_meV": 0, "conduction_spin_splitting_coefficient_α_eV_Å": 0.16}, "structure": {"cell": {"a": 7.483, "b": 6.718, "c": 13.011, "beta": 107.84}, "sites": [["Ga", "2a", 0, 0.081, 0], ["Ga", "2a", 0.2588, 0.4217, 0.5072], ["Ga", "2a", 0.3834, 0.2505, 0.2465], ["Ga", "2a", 0.5172, 0.0863, 0.0038], ["Si", "2a", 0.8777, 0.3075, 0.2257], ["Se", "2a", 0.0974, 0.0483, 0.1961], ["Se", "2a", 0.2162, 0.2509, 0.9231], ["Se", "2a", 0.3594, 0.413, 0.6961], ["Se", "2a", 0.5001, 0.2597, 0.4447], ["Se", "2a", 0.6242, 0.0524, 0.1999], ["Se", "2a", 0.7294, 0.2785, 0.9457], ["Se", "2a", 0.9602, 0.2566, 0.4271]], "relaxed_in": "r²SCAN+rVV10", "starting_structure": "a guess, made by putting other elements into another crystal's structure, and relaxing or resizing it with learned potentials"}, "ground_state": {"method": "r²SCAN+rVV10", "program": "dft", "energy_above_hull_meV_per_atom": 89, "magnetic_order": "none"}, "notes_on_the_results": {"notes": ["Without the coupling, neither edge is a threefold level that lies clear of the other bands, so no split-off energy is given.", "Spins at the valence edge: the band's two branches lie 2.0 meV apart. The edge lies 0.095 Å⁻¹ from the zone-boundary point k = (0.5, 0, 0), where time reversal makes them meet, and 1.5 meV higher than the band there. Near that point they part by 2αk, with α of 0.05 eV Å roughly along [1 0 −3], under 0.05 along [0 1 0], and next to nothing at right angles to both. But the edge lies in a direction in which they part far less, so it has been moved by something else, and no linear coefficient describes it.", "Spins at the conduction edge: the band's two branches lie within 1 meV of each other. Near Γ they part by 2αk, with a linear coefficient α of 0.16 eV Å roughly along [1 0 0], 0.09 along [0 1 0], and next to nothing at right angles to both. The spins circle round the point at right angles to k, in Rashba's pattern. Their component along any one axis makes up at most 77% of their squared length, with each direction of k weighted by its splitting squared. Rashba's pattern makes up 91% of the spins' squared length, with the same weights.", "The remaining notes are on the crystal's structure and ground state.", "The crystal's relaxation moved far from the starting structure."]}, "run_times": {"this_property": ["r²SCAN single point (24 atoms, 18 k-points): 42 s on 4 vCPUs (Intel Xeon).", "r²SCAN single point (24 atoms, 72 k-points): 28 s on 16 vCPUs (Intel Xeon).", "r²SCAN single point with band energies, 2 runs (24 atoms, 18 k-points): 22 s (bands at 21 k-points) and 93 s (bands at 69 k-points) on 16 vCPUs (Intel Xeon).", "r²SCAN+SOC single point with band energies (24 atoms, 18 k-points, with a search for the band edges over many further k-points): 5.3 min on 16 vCPUs (Intel Xeon).", "Together these used 2.1 vCPU-hours."]}}